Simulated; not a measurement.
{"formula": "Sc4V2O9", "space_group": "P-3c1", "property": "infrared spectrum", "method": {"name": "r²SCAN+U (U = 1 eV on V), from the harmonic vibrations at Γ and the Born charges, with those charges from Berry phases, and with the electronic permittivity in HSE06", "program": "dft", "known_error": "In our tests of r²SCAN on 200 measured infrared and Raman lines of 41 crystals, half of the frequencies were within 1.6% and nine in ten within 7%, soft ones worst, but no intensity was compared with a measurement; none of those tests was on a magnet."}, "notes": ["In our tests HSE06's electronic permittivity was 5% below the measured one in MnO, and 7 to 25% below PBEsol+U's in four oxides.", "By symmetry, the optical modes are 7A1g + 15Eg, seen in Raman spectra alone; 7A2u + 14Eu, seen in infrared spectra alone; and 7A1u + 8A2g, seen in neither.", "Only a few kinds of bond are examined in naming a mode's motion, so it may also stretch others.", "The magnetic order has less symmetry than the atoms, and the modes are averaged over its domains, so any splitting that it causes is left out.", "The lines are at their harmonic, transverse frequencies. Stability away from Γ wasn't calculated. Intensities are areas, averaged over directions and for a mole of the formula as it's written. A relative one has the largest as 100, and is null where symmetry forbids the line. Brackets give the direction of the field that is absorbed. Only the main shares of the kinetic energy are given.", "The remaining notes are on the crystal's structure and ground state.", "In our tests on oxides, the gap in r²SCAN with a U missed measured ones by 0.5 eV on average, and was about as often too wide as too narrow.", "r²SCAN+U can choose the wrong magnetic order, or give one to a crystal that really has none."], "values": {"infrared_active_lines": 21, "strongest_line_cm-1": 429, "its_intensity_km_per_mol": 3381, "total_intensity_km_per_mol": 17721, "highest_polar_longitudinal_frequency_cm-1": 746, "lines": [{"frequency_cm-1": 72, "symmetry": "Eu (⊥ c)", "relative_intensity": 2, "raman_active": false, "kinetic_energy": "O 46%, Sc 37%, V 17%"}, {"frequency_cm-1": 86, "symmetry": "Eg", "relative_intensity": null, "raman_active": true, "kinetic_energy": "Sc 41%, V 31%, O 27%"}, {"frequency_cm-1": 150, "symmetry": "Eu (⊥ c)", "relative_intensity": 33, "raman_active": false, "kinetic_energy": "Sc 51%, O 46%"}, {"frequency_cm-1": 161, "symmetry": "A2g", "relative_intensity": null, "raman_active": false, "kinetic_energy": "V 57%, O 33%"}, {"frequency_cm-1": 178, "symmetry": "A1u", "relative_intensity": null, "raman_active": false, "kinetic_energy": "Sc 67%, O 33%"}, {"frequency_cm-1": 188, "symmetry": "Eg", "relative_intensity": null, "raman_active": true, "kinetic_energy": "O 40%, V 33%, Sc 27%"}, {"frequency_cm-1": 198, "symmetry": "A2u (∥ c)", "relative_intensity": 2, "raman_active": false, "kinetic_energy": "V 50%, Sc 41%"}, {"frequency_cm-1": 200, "symmetry": "A1g", "relative_intensity": null, "raman_active": true, "kinetic_energy": "Sc 91%"}, {"frequency_cm-1": 211, "symmetry": "A2g", "relative_intensity": null, "raman_active": false, "kinetic_energy": "Sc 80%, V 18%"}, {"frequency_cm-1": 219, "symmetry": "Eg", "relative_intensity": null, "raman_active": true, "kinetic_energy": "O 52%, Sc 43%"}, {"frequency_cm-1": 232, "symmetry": "Eu (⊥ c)", "relative_intensity": 62, "raman_active": false, "kinetic_energy": "O 57%, Sc 41%"}, {"frequency_cm-1": 249, "symmetry": "Eu (⊥ c)", "relative_intensity": 1, "raman_active": false, "kinetic_energy": "O 44%, Sc 43%", "motion": "stretches Sc–O"}, {"frequency_cm-1": 253, "symmetry": "Eg", "relative_intensity": null, "raman_active": true, "kinetic_energy": "Sc 52%, V 27%, O 21%"}, {"frequency_cm-1": 257, "symmetry": "A2g", "relative_intensity": null, "raman_active": false, "kinetic_energy": "Sc 87%"}, {"frequency_cm-1": 264, "symmetry": "Eu (⊥ c)", "relative_intensity": 1, "raman_active": false, "kinetic_energy": "Sc 56%, V 25%, O 19%"}, {"frequency_cm-1": 271, "symmetry": "A1u", "relative_intensity": null, "raman_active": false, "kinetic_energy": "V 61%, Sc 33%"}, {"frequency_cm-1": 285, "symmetry": "A1g", "relative_intensity": null, "raman_active": true, "kinetic_energy": "Sc 60%, V 38%"}, {"frequency_cm-1": 286, "symmetry": "Eg", "relative_intensity": null, "raman_active": true, "kinetic_energy": "O 79%, Sc 19%"}, {"frequency_cm-1": 297, "symmetry": "A2u (∥ c)", "relative_intensity": 70, "raman_active": false, "kinetic_energy": "O 62%, Sc 24%"}, {"frequency_cm-1": 299, "symmetry": "Eu (⊥ c)", "relative_intensity": 8, "raman_active": false, "kinetic_energy": "O 63%, Sc 34%"}, {"frequency_cm-1": 307, "symmetry": "Eg", "relative_intensity": null, "raman_active": true, "kinetic_energy": "Sc 40%, O 35%, V 25%"}, {"frequency_cm-1": 311, "symmetry": "A1g", "relative_intensity": null, "raman_active": true, "kinetic_energy": "O 50%, V 29%, Sc 21%"}, {"frequency_cm-1": 316, "symmetry": "Eg", "relative_intensity": null, "raman_active": true, "kinetic_energy": "O 67%, Sc 29%"}, {"frequency_cm-1": 318, "symmetry": "Eg", "relative_intensity": null, "raman_active": true, "kinetic_energy": "O 71%, Sc 20%"}, {"frequency_cm-1": 329, "symmetry": "Eu (⊥ c)", "relative_intensity": 20, "raman_active": false, "kinetic_energy": "V 43%, O 39%, Sc 18%"}, {"frequency_cm-1": 340, "symmetry": "A2u (∥ c)", "relative_intensity": 20, "raman_active": false, "kinetic_energy": "O 68%, Sc 31%", "motion": "stretches Sc–O"}, {"frequency_cm-1": 349, "symmetry": "Eu (⊥ c)", "relative_intensity": 1, "raman_active": false, "kinetic_energy": "V 44%, O 29%, Sc 28%"}, {"frequency_cm-1": 357, "symmetry": "A2g", "relative_intensity": null, "raman_active": false, "kinetic_energy": "O 86%"}, {"frequency_cm-1": 359, "symmetry": "Eg", "relative_intensity": null, "raman_active": true, "kinetic_energy": "O 54%, V 33%"}, {"frequency_cm-1": 369, "symmetry": "Eu (⊥ c)", "relative_intensity": 68, "raman_active": false, "kinetic_energy": "O 81%"}, {"frequency_cm-1": 374, "symmetry": "A1u", "relative_intensity": null, "raman_active": false, "kinetic_energy": "O 75%, Sc 22%"}, {"frequency_cm-1": 380, "symmetry": "A2g", "relative_intensity": null, "raman_active": false, "kinetic_energy": "O 96%"}, {"frequency_cm-1": 391, "symmetry": "A2u (∥ c)", "relative_intensity": 0, "raman_active": false, "kinetic_energy": "Sc 48%, O 45%"}, {"frequency_cm-1": 392, "symmetry": "Eu (⊥ c)", "relative_intensity": 49, "raman_active": false, "kinetic_energy": "O 69%, Sc 22%", "motion": "stretches Sc–O"}, {"frequency_cm-1": 396, "symmetry": "Eg", "relative_intensity": null, "raman_active": true, "kinetic_energy": "Sc 50%, O 46%"}, {"frequency_cm-1": 411, "symmetry": "A1g", "relative_intensity": null, "raman_active": true, "kinetic_energy": "O 55%, V 24%, Sc 21%"}, {"frequency_cm-1": 412, "symmetry": "A1u", "relative_intensity": null, "raman_active": false, "kinetic_energy": "Sc 59%, V 28%"}, {"frequency_cm-1": 417, "symmetry": "Eg", "relative_intensity": null, "raman_active": true, "kinetic_energy": "Sc 44%, O 42%"}, {"frequency_cm-1": 429, "symmetry": "Eu (⊥ c)", "relative_intensity": 100, "raman_active": false, "kinetic_energy": "O 90%", "motion": "stretches V–O and Sc–O"}, {"frequency_cm-1": 431, "symmetry": "Eg", "relative_intensity": null, "raman_active": true, "kinetic_energy": "O 76%", "motion": "stretches V–O and Sc–O"}, {"frequency_cm-1": 466, "symmetry": "A2u (∥ c)", "relative_intensity": 61, "raman_active": false, "kinetic_energy": "O 94%", "motion": "stretches Sc–O and V–O"}, {"frequency_cm-1": 481, "symmetry": "A1g", "relative_intensity": null, "raman_active": true, "kinetic_energy": "O 99%", "motion": "stretches Sc–O"}, {"frequency_cm-1": 491, "symmetry": "Eg", "relative_intensity": null, "raman_active": true, "kinetic_energy": "O 95%", "motion": "stretches Sc–O"}, {"frequency_cm-1": 492, "symmetry": "Eu (⊥ c)", "relative_intensity": 24, "raman_active": false, "kinetic_energy": "O 94%", "motion": "stretches Sc–O"}, {"frequency_cm-1": 502, "symmetry": "Eu (⊥ c)", "relative_intensity": 0, "raman_active": false, "kinetic_energy": "O 95%", "motion": "stretches Sc–O"}, {"frequency_cm-1": 506, "symmetry": "Eg", "relative_intensity": null, "raman_active": true, "kinetic_energy": "O 98%", "motion": "stretches Sc–O"}, {"frequency_cm-1": 530, "symmetry": "A2g", "relative_intensity": null, "raman_active": false, "kinetic_energy": "O 98%", "motion": "stretches Sc–O"}, {"frequency_cm-1": 532, "symmetry": "A1u", "relative_intensity": null, "raman_active": false, "kinetic_energy": "O 97%", "motion": "stretches Sc–O and V–O"}, {"frequency_cm-1": 538, "symmetry": "Eu (⊥ c)", "relative_intensity": 0, "raman_active": false, "kinetic_energy": "O 96%", "motion": "stretches Sc–O"}, {"frequency_cm-1": 540, "symmetry": "Eg", "relative_intensity": null, "raman_active": true, "kinetic_energy": "O 97%", "motion": "stretches Sc–O"}, {"frequency_cm-1": 566, "symmetry": "A2u (∥ c)", "relative_intensity": 0, "raman_active": false, "kinetic_energy": "O 98%", "motion": "stretches Sc–O"}, {"frequency_cm-1": 591, "symmetry": "A1g", "relative_intensity": null, "raman_active": true, "kinetic_energy": "O 99%", "motion": "stretches V–O and Sc–O"}, {"frequency_cm-1": 601, "symmetry": "A1u", "relative_intensity": null, "raman_active": false, "kinetic_energy": "O 99%"}, {"frequency_cm-1": 659, "symmetry": "A2g", "relative_intensity": null, "raman_active": false, "kinetic_energy": "O 100%", "motion": "stretches Sc–O"}, {"frequency_cm-1": 673, "symmetry": "A1g", "relative_intensity": null, "raman_active": true, "kinetic_energy": "O 88%", "motion": "stretches Sc–O and V–O"}, {"frequency_cm-1": 678, "symmetry": "A2u (∥ c)", "relative_intensity": 0, "raman_active": false, "kinetic_energy": "O 90%", "motion": "stretches Sc–O"}, {"frequency_cm-1": 691, "symmetry": "A2g", "relative_intensity": null, "raman_active": false, "kinetic_energy": "O 75%", "motion": "stretches Sc–O and V–O"}, {"frequency_cm-1": 700, "symmetry": "A1u", "relative_intensity": null, "raman_active": false, "kinetic_energy": "O 77%, Sc 18%", "motion": "stretches Sc–O"}]}, "structure": {"cell": {"a": 5.242, "c": 14.108}, "sites": [["Sc", "4d", "1/3", "2/3", 0.0251], ["Sc", "4d", "1/3", "2/3", 0.3132], ["V", "4c", 0, 0, 0.1484], ["O", "6f", 0.2909, 0, 0.25], ["O", "12g", 0.0343, 0.3567, 0.9158]], "relaxed_in": "r²SCAN+U (U = 1 eV on V)", "starting_structure": "a calculated one from the Alexandria database"}, "ground_state": {"method": "r²SCAN+U", "program": "dft", "energy_above_hull_meV_per_atom": 48, "magnetic_order": "antiferromagnetic"}, "notes_on_the_results": {"notes": ["The Born charges, as means over directions and each element's atoms, are 4.03 for Sc, 3.63 for V and −2.60 for O. A line's dipole needn't follow from the mean Born charges, since their principal values run from −3.58 to −1.71 for O."]}, "run_times": {"this_property": ["r²SCAN+U finite-difference Γ-point phonons with their ground state (60 atoms, 24 k-points, spin-polarised): 51 min on 16 vCPUs (AMD EPYC).", "r²SCAN+U single point with Berry-phase polarisation, 46 runs (60 atoms, 48 k-points, spin-polarised): 51 s to 3.6 min each on 16 vCPUs (AMD EPYC), summing to 2.3 h.", "HSE06 single point (60 atoms, 8 k-points, spin-polarised): 30 min on 16 vCPUs (AMD EPYC).", "HSE06 DFPT permittivity and Born charges with their ground state (60 atoms, 8 k-points, further k-points of its own for the field's response, spin-polarised): 15 min on 32 vCPUs (AMD EPYC).", "Together these used 66 vCPU-hours."]}}